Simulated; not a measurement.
{"formula": "TlCuNpS3", "space_group": "Cmcm", "property": "a calculation that gave no result", "of": {"calculation": "the spins' linear response", "settings": {"transition": "Curie", "functional": "r2SCAN"}}, "method": {"name": "the spins' linear response, for the crystal as relaxed in r²SCAN", "program": "dft"}, "notes": ["The remaining notes are on the crystal's structure and ground state.", "A partly filled 5f shell has several states in r²SCAN, and a calculation can end in one that is up to 0.1 eV per atom above the lowest, with another gap and another ranking of the magnetic orders.", "The ground state's moments on neptunium are the spins alone, without the orbital moments that spin–orbit coupling brings. The real moments on neptunium, and their order, may be quite different, or they may vanish.", "r²SCAN puts the filled 5f levels of neptunium too high and the empty ones too low, so the real gap may be much wider than r²SCAN's. The ground state leaves out spin–orbit coupling, which may narrow or close its gap.", "r²SCAN can choose the wrong magnetic order, or give one to a crystal that really has none."], "caution": "The crystal's structure or ground state is in some doubt; see the notes after the results.", "structure": {"cell": {"a": 3.972, "b": 14.016, "c": 10.319}, "sites": [["Tl", "4c", 0, 0.2558, 0.25], ["Cu", "4c", 0, 0.5353, 0.25], ["Np", "4a", 0, 0, 0], ["S", "4c", 0, 0.9413, 0.25], ["S", "8f", 0, 0.3769, 0.5627]], "relaxed_in": "r²SCAN", "starting_structure": "a calculated one from the Open Quantum Materials Database"}, "ground_state": {"method": "r²SCAN", "program": "dft", "energy_above_hull_meV_per_atom": 0, "magnetic_order": "ferromagnetic", "kind_of_order_is_decided_in_this_method": false}, "notes_on_the_results": {"notes": ["The calculation in r²SCAN gave no ordering temperature. In this calculation its electrons settled in a metallic state, which is probably not their lowest, so there are no values.", "The remaining notes are on the crystal's structure and ground state.", "The magnetic order is undecided, since the lowest states are too close to rank with confidence.", "The magnetic order is in doubt, since the runs that ranked the orders may have filled the orbitals differently."]}, "run_times": {"this_calculation": ["r²SCAN single point (12 atoms, 81 k-points, spin-polarised, light settings): 2.1 min on 4 vCPUs (Intel Xeon)."]}}